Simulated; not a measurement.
{"formula": "Sr2Ru12P7", "space_group": "P-6", "property": "orbital make-up of the electronic states", "method": {"name": "r²SCAN, with Löwdin's projections of the states", "program": "our DFT code", "known_error": "In our tests on 61 crystals, our DFT code and VASP agreed within 0.05 eV on a centre and 1 point on a share nine times in ten, but another choice of orbitals often changes a share by 10 to 60% of itself, and typically moves a centre by 0.1 eV, or by 0.3 for an early metal's d and 0.7 for a metal's p."}, "notes": ["Our DFT code projects the states on free atoms' orbitals, made orthogonal by Löwdin's method, and our own script averages over energy, so counts and shares are approximate.", "A shell's centre is the mean energy of the middle 80% of its filled states, over all its element's atoms, and its marks are the means around their 10% and 90% points. Its count includes its share of the bonds, so a formally empty shell has one too.", "Energies are from the Fermi level, and states are counted down to −12 eV, or −17 for P 3p. A shell may have gaps between its marks, so its centre is a mean and needn't be a level. Weight in a distant band can pull a mark far out, and the centre too.", "Densities of states are of both spins, and are converged to about 5%, except beside narrow peaks and in dips. Those at the Fermi level are averaged over about 0.1 eV, so beside a steep edge they take in its tail.", "The rest of the states lies in shells that aren't named, such as most elements' outer s, or in no orbital, as between the atoms. Most metals' empty p shells aren't projected on, so their neighbours' counts and shares take in part of that weight.", "The empty d shell of Sr is projected on for the shares, and not for the counts.", "The d shell of Sr is wide enough to take in part of the neighbours' states, so its weight at the Fermi level can be too high."], "values": {"filled_shells": {"Ru 4d": {"electrons_per_atom": 7.4, "centre_eV": -2.66, "lower_mark_eV": -5.8, "upper_mark_eV": -0.6}, "P 3p": {"electrons_per_atom": 3.4, "centre_eV": -5.05, "lower_mark_eV": -6.7, "upper_mark_eV": -2.0}}, "states_at_the_fermi_level_per_eV_per_atom": 0.5, "mean_states_per_eV_per_atom_in_ranges_from_the_fermi_level": {"−1.5 to 0 eV": 1.01, "−0.3 to 0 eV": 0.75, "0 to 0.3 eV": 0.43, "0 to 1.5 eV": 0.49}, "shares_at_the_fermi_level_percent": {"Ru 4d": 79, "P 3p": 8, "Sr 4d": 6, "the rest": 8}, "states_at_the_fermi_level_per_eV_per_atom_of_its_element": {"Sr 4d": 0.3, "Ru 4d": 0.69, "P 3p": 0.12}}, "structure": {"cell": {"a": 9.452, "c": 3.957}, "sites": [["Sr", "1a", 0, 0, 0], ["Sr", "1d", "1/3", "2/3", 0.5], ["Ru", "3j", 0.0864, 0.3948, 0], ["Ru", "3j", 0.399, 0.2245, 0], ["Ru", "3k", 0.0576, 0.7699, 0.5], ["Ru", "3k", 0.5484, 0.1299, 0.5], ["P", "1e", "2/3", "1/3", 0], ["P", "3j", 0.086, 0.6449, 0], ["P", "3k", 0.2739, 0.0477, 0.5]], "relaxed_in": "r²SCAN", "starting_structure": "a calculated one from the Alexandria database"}, "ground_state": {"method": "r²SCAN", "program": "our DFT code", "energy_above_hull_meV_per_atom": 40, "magnetic_order": "none"}, "notes_on_the_results": {"notes": ["Within 1.5 eV of the Fermi level the density of states, per eV and atom and averaged over about 0.1 eV, is highest (1.38) at −1.45 eV. It stays above half of that from −2.43 to −0.12 eV, which reaches beyond those 1.5 eV. Within 1.5 eV of the Fermi level it is lowest (0.27) at +0.50 eV."]}, "run_times": {"this_property": ["Our DFT code, r²SCAN single point with density of states, 2 runs (21 atoms, 225 k-points, 1,088-point k-mesh for the density of states): 64 to 76 s each on 16 vCPUs (AMD EPYC).", "Of these, the runs added for the analysis of the shells (methods run: r²SCAN) used 17 vCPU-minutes.", "Of these, the runs added for the analysis of the Fermi level (methods run: r²SCAN) used 20 vCPU-minutes.", "A calculation may also rest on runs that weren't added for it."]}}